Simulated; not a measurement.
{"formula": "Sr2LaPt", "space_group": "P4/nmm", "property": "surface energy and work function", "of": {"face": "(0 0 1)", "termination": "Sr, with Sr at 3.17 Å and Pt at 6.18 Å beneath it as cut"}, "method": {"name": "r²SCAN on a slab", "program": "dft", "known_error": "In our r²SCAN tests, work functions were 0.2 eV too low on average and up to 0.7 (37 faces of 16 crystals), and five elements' mean surface energies within 21% of measurement; compounds' are untested."}, "notes": ["The surface stress is rough: in our test on one face of a metal, it went from 0.8 to 1.9 N/m with the mesh and the thickness.", "The cut breaks 22.4 Sr–Sr (4.34 Å) bonds per nm², for the two new faces together.", "The slab is bare and stoichiometric. A learned potential (PET-OMat) chose its cut and starting positions, from which r²SCAN relaxed it. A reconstruction may have been missed, and no other thickness was tried.", "The values leave out spin–orbit coupling."], "structure": {"origin_choice": 2, "cell": {"a": 4.224, "c": 18.621}, "sites": [["Sr", "2c", 0.25, 0.25, 0.0845], ["Sr", "2c", 0.25, 0.25, 0.7454], ["La", "2c", 0.25, 0.25, 0.4244], ["Pt", "2c", 0.25, 0.25, 0.5837]], "relaxed_in": "r²SCAN", "starting_structure": "a calculated one from the Alexandria database", "slab": {"atoms": 8, "thickness_A": 18.6, "surface_cell": {"a": 4.22, "b": 4.22, "gamma": 90.0}}}, "values": {"surface_energy_J_per_m2": 0.4, "work_function_eV": 2.51, "tensile_surface_stress_averaged_over_directions_N_per_m": 0.2, "outer_atoms_move_out_from_slab_middle_A": {"Sr": -0.11}}, "ground_state": {"method": "r²SCAN", "program": "dft", "energy_above_hull_meV_per_atom": 10, "magnetic_order": "none"}, "notes_on_the_results": {"notes": ["Another cut of this face gives 0.39 J/m², as the mean of its two sides."]}, "run_times": {"this_property": ["The learned potential PET-OMat, first guess at the structure, which DFT may not use (8 atoms): 10 s on 4 vCPUs (AMD EPYC).", "The learned potential PET-OMat, screening and relaxations of candidate slabs, 3 runs (at most 112 atoms): from 21 s (1 face) to 2.3 min (13 faces) on 16 vCPUs (AMD EPYC), summing to 3.1 min.", "r²SCAN relaxation in a fixed cell, 5 runs (cell with vacuum): from 16 s (8 atoms, 81 k-points, 4 steps) to 86 s (24 atoms, 18 k-points, 5 steps) on 16 vCPUs (Intel Xeon), summing to 4.3 min.", "r²SCAN single point, 5 runs (8 atoms): from 38 s (169 k-points, cell with vacuum) to 88 s (624 k-points) on 4 vCPUs (Intel Xeon), summing to 4.7 min.", "r²SCAN single point, 3 runs (24 atoms, 39 k-points, cell with vacuum): 52 to 68 s each on 16 vCPUs (Intel Xeon), summing to 3.1 min.", "Together these used 3.1 vCPU-hours.", "These runs were for 5 cuts of its faces together."]}}